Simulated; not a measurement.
{"formula": "HfFeSn", "space_group": "Cmcm", "property": "Bader charges", "method": {"name": "r²SCAN, with Bader's analysis of the density", "program": "our DFT code", "known_error": "In our tests on over 100 crystals, our DFT code's and VASP's mean charges of an element differed by 0.01 e in the median, and by about 0.3 e at most, in perchlorates, where our DFT code's match a calculation with all the electrons."}, "notes": ["A Bader charge is not an oxidation state: in a salt it's usually smaller, and in an alloy it also counts how the atoms share the space.", "Our own script averages the atoms' charges, and gives any maximum of the density on a bond between two like atoms of a non-metal or metalloid to those atoms.", "Electrons between the atoms, as in an electride, count as an atom's unless the density has a maximum there.", "The values leave out spin–orbit coupling.", "The remaining notes are on the crystal's structure and ground state.", "r²SCAN puts the magnetic metals Cr, Fe and Co too low in energy beside many of their compounds, so one that has been made can seem unstable, most of all where that element is among its competing phases.", "r²SCAN can give a metal moments that are too large, or that the real one lacks, and can choose the wrong order."], "caution": "The crystal's structure or ground state is in some doubt; see the notes after the results.", "values": {"mean_charges_e": {"Hf": 1.12, "Fe": -0.47, "Sn": -0.65}, "mean_basin_volumes_Å3": {"Hf": 16.2, "Fe": 14.5, "Sn": 23.1}}, "structure": {"cell": {"a": 4.342, "b": 11.328, "c": 4.376}, "sites": [["Hf", "4c", 0, 0.1034, 0.25], ["Fe", "4c", 0, 0.7562, 0.25], ["Sn", "4c", 0, 0.3885, 0.25]], "relaxed_in": "r²SCAN", "starting_structure": "a calculated one from the Alexandria database"}, "ground_state": {"method": "r²SCAN", "program": "our DFT code", "energy_above_hull_meV_per_atom": 127, "magnetic_order": "antiferromagnetic"}, "notes_on_the_results": {"notes": ["The remaining notes are on the crystal's structure and ground state.", "Another structure of this formula, one built by analogy with a form of HfFeSi, in space group Pnma, lies 70 meV per atom below the crystal."]}, "run_times": {"this_property": ["Our DFT code, r²SCAN single point with Bader charges (12 atoms, 576 k-points, spin-polarised): 88 s on 16 vCPUs (Intel Xeon)."]}}